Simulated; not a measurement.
{"formula": "CaPdSb", "space_group": "Pnma", "property": "orbital make-up of the electronic states", "method": {"name": "r²SCAN, with Löwdin's projections of the states", "program": "our DFT code", "known_error": "In our tests on 61 crystals, our DFT code and VASP agreed within 0.05 eV on a centre and 1 point on a share nine times in ten, but another choice of orbitals often changes a share by 10 to 60% of itself, and typically moves a centre by 0.1 eV, or by 0.3 for an early metal's d and 0.7 for a metal's p."}, "notes": ["Our DFT code projects the states on free atoms' orbitals, made orthogonal by Löwdin's method, and our own script averages over energy, so counts and shares are approximate.", "A shell's centre is the mean energy of the middle 80% of its filled states, over all its element's atoms, and its marks are the means around their 10% and 90% points. Its count includes its share of the bonds, so a formally empty shell has one too.", "Energies are from the Fermi level, and states are counted down to −12 eV, or −17 for Sb 5s and Sb 5p. A shell may have gaps between its marks, so its centre is a mean and needn't be a level. Weight in a distant band can pull a mark far out, and the centre too.", "Densities of states are of both spins, and are converged to about 5%, except beside narrow peaks and in dips. Those at the Fermi level are averaged over about 0.1 eV, so beside a steep edge they take in its tail.", "The rest of the states lies in shells that aren't named, such as most elements' outer s, or in no orbital, as between the atoms. Most metals' empty p shells aren't projected on, so their neighbours' counts and shares take in part of that weight.", "The empty d shell of Ca is projected on for the shares, and not for the counts.", "The d shell of Ca is wide enough to take in part of the neighbours' states, so its weight at the Fermi level can be too high.", "These states are calculated without spin–orbit coupling, which would split Sb 5p."], "structure": {"cell": {"a": 7.39, "b": 4.636, "c": 7.93}, "sites": [["Ca", "4c", 0.0053, 0.25, 0.2034], ["Pd", "4c", 0.3167, 0.25, 0.9201], ["Sb", "4c", 0.2001, 0.25, 0.5936]], "relaxed_in": "r²SCAN", "starting_structure": "a calculated one from the Materials Project"}, "values": {"filled_shells": {"Pd 4d": {"electrons_per_atom": 9.5, "centre_eV": -3.05, "lower_mark_eV": -4.3, "upper_mark_eV": -1.6}, "Sb 5s": {"electrons_per_atom": 1.7, "centre_eV": -9.69, "lower_mark_eV": -10.3, "upper_mark_eV": -5.3}, "Sb 5p": {"electrons_per_atom": 4.1, "centre_eV": -2.88, "lower_mark_eV": -4.8, "upper_mark_eV": -0.5}}, "states_at_the_fermi_level_per_eV_per_atom": 0.46, "mean_states_per_eV_per_atom_in_ranges_from_the_fermi_level": {"−1.5 to 0 eV": 0.58, "−0.3 to 0 eV": 0.5, "0 to 0.3 eV": 0.39, "0 to 1.5 eV": 0.22}, "shares_at_the_fermi_level_percent": {"Sb 5p": 44, "Pd 4d": 26, "Ca 3d": 22, "Sb 5s": 2, "the rest": 6}, "states_at_the_fermi_level_per_eV_per_atom_of_its_element": {"Ca 3d": 0.3, "Pd 4d": 0.35, "Sb 5s": 0.024, "Sb 5p": 0.61}}, "ground_state": {"method": "r²SCAN", "program": "our DFT code", "energy_above_hull_meV_per_atom": 0, "magnetic_order": "none"}, "notes_on_the_results": {"notes": ["Within 1.5 eV of the Fermi level the density of states, per eV and atom and averaged over about 0.1 eV, is highest (0.77) at −1.30 eV. Within 1.5 eV of the Fermi level it is lowest (0.044) at +1.40 eV."]}, "run_times": {"this_property": ["Our DFT code, r²SCAN single point with density of states, 2 runs (12 atoms, 200 k-points, 1,134-point k-mesh for the density of states): 22 to 29 s each on 16 vCPUs (AMD EPYC).", "Of these, the runs added for the analysis of the shells (methods run: r²SCAN) used 7.7 vCPU-minutes.", "Of these, the runs added for the analysis of the Fermi level (methods run: r²SCAN) used 5.9 vCPU-minutes.", "A calculation may also rest on runs that weren't added for it."]}}